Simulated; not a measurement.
{"formula": "Mn3Co4As", "space_group": "I4/mmm", "property": "relaxed structure and formation energy", "method": {"name": "r²SCAN", "program": "dft", "known_error": "On magnetic metals in our tests, it missed measured formation enthalpies by 0.08 eV per atom and volumes by 2% on average. Its competing phases and elements may have used any of our builds. Put on one zero, their energies agreed within 0.13 meV per atom in nine of ten, but about one magnetic run in fifty ended in another state."}, "notes": ["A learned potential took the relaxation's first steps, and DFT finished it. No distortion of lower symmetry was looked for, except any that an order of spins or orbitals brings, so the crystal may be unstable against one.", "The hull is built from a list of measured and predicted phases of these elements, in the same method. Most of those were relaxed by a learned potential and then loosely by DFT, which in a few left the potential's cell as it was.", "In our tests the cohesive energies of 22 transition metals missed by 0.4 eV per atom on average, and a compound carries its elements' errors in proportion.", "The states at the Fermi level are averaged over about 0.1 eV.", "A label such as Mn1 counts that element's sites, in the structure's order.", "Our list of phases has no other structure of this formula, so none was compared.", "r²SCAN puts the magnetic metals Cr, Fe and Co too low in energy beside many of their compounds, so one that has been made can seem unstable, most of all where that element is among its competing phases. In our tests, the formation energies of CoSb, Co₂P, Zr₂Co, HfCo₂, FeGe, FeSi and Cr₃Si lay about 0.1 to 0.2 eV per atom above measured ones, but those of Pt's alloys with Cr or Fe (CrPt₃, FePt, FePt₃ and Fe₃Pt) lay about as far below.", "r²SCAN can give a metal moments that are too large, or that the real one lacks, and can choose the wrong order.", "r²SCAN's large moments on Mn made several metals' volumes over 5% too large in our tests."], "values": {"formation_energy_eV_per_atom": -0.196, "energy_above_hull_meV_per_atom": 33, "cohesive_energy_eV_per_atom": 4.13, "band_gap_eV": 0.0, "states_at_fermi_level_per_eV_per_atom": 0.39, "unenhanced_sommerfeld_coefficient_mJ_per_K2_per_mol_of_atoms": 0.91, "density_g_per_cm3": 8.5, "volume_Å3_per_atom": 11.62, "magnetic_order": "ferromagnetic", "kind_of_order_is_decided_in_this_method": true, "net_moment_μB_per_formula_unit": 14.0, "dimensions_of_bonding": 3, "is_polar": false, "nearest_neighbours_Å": {"Co–As": 2.46, "Mn–Co": 2.46}, "neighbours": {"Mn1": "8 Co at 2.46 Å, 4 As at 2.85 Å and 2 Mn at 2.87 Å", "Mn2": "8 Co (4 at 2.48 and 4 at 2.49 Å), 5 Mn (4 at 2.85 and 1 at 2.87 Å) and 1 As at 2.85 Å", "Co": "6 Mn (2 at 2.46, 2 at 2.48 and 2 at 2.49 Å), 2 As at 2.46 Å and 6 Co (1 at 2.83, 4 at 2.85 and 1 at 2.89 Å)", "As": "8 Co at 2.46 Å and 6 Mn at 2.85 Å"}, "lowest_mixture_of_other_formulas": [{"formula": "MnCo2", "space_group": "Cmmm", "share_of_atoms": 0.656, "formation_energy_eV_per_atom": -0.151, "structure_is_from": "our own calculations"}, {"formula": "MnCoAs", "space_group": "P4/nmm", "share_of_atoms": 0.188, "formation_energy_eV_per_atom": -0.332, "structure_is_by_analogy": true}, {"formula": "Mn3As2", "space_group": "Ibam", "share_of_atoms": 0.156, "formation_energy_eV_per_atom": -0.43, "structure_is_from": "our own calculations"}], "energy_above_that_mixture_meV_per_atom": 33}, "structure": {"cell": {"a": 4.03, "c": 11.442}, "sites": [["Mn", "2a", 0, 0, 0], ["Mn", "4e", 0, 0, 0.2509], ["Co", "8g", 0, 0.5, 0.1235], ["As", "2b", 0, 0, 0.5]], "relaxed_in": "r²SCAN", "before_relaxation": {"source": "a guess, made by putting other elements into another crystal's structure, and relaxing or resizing it with learned potentials", "space_group": "I4/mmm", "cell": {"a": 4.028, "c": 11.442}, "sites": [["Mn", "2a", 0, 0, 0], ["Mn", "4e", 0, 0, 0.2507], ["Co", "8g", 0, 0.5, 0.1241], ["As", "2b", 0, 0, 0.5]]}}, "notes_on_the_results": {"notes": ["Through its 4 As, Mn1 shares edges with 4 Mn, and corners with 12 Mn (Mn–As–Mn 90 to 180°). Through its 1 As, Mn2 shares corners with 5 Mn (Mn–As–Mn 90 to 180°). That count leaves out Co.", "The formation energy is relative to antiferromagnetic δ-Mn (lower in r²SCAN than its usual form), ferromagnetic fcc Co (lower in r²SCAN than its usual form) and black As (not its usual form).", "The relaxed crystal is itself among the listed phases, one built by analogy with a form of Mn₃Co₄Si."]}, "run_times": {"relaxation_and_ground_state": ["The learned potential PET-OMat, first guess at the structure, which DFT may not use (8 atoms): 8 s on 4 vCPUs (AMD EPYC).", "r²SCAN single point, 12 runs (spin-polarised): from 10 s (8 atoms, 100 k-points) to 24 s (8 atoms, 864 k-points) on 4 vCPUs (AMD EPYC), summing to 3.8 min.", "r²SCAN single point, 10 runs (16 atoms, spin-polarised): from 14 s (256 k-points, light settings) to 55 s (486 k-points) on 16 vCPUs (AMD EPYC), summing to 3.2 min.", "r²SCAN relaxation, 6 runs (spin-polarised): from 11 s (8 atoms, 400 k-points, 6 steps) to 1.8 min (16 atoms, 200 k-points, 14 steps) on 16 vCPUs, summing to 3.9 min.", "r²SCAN single point with band energies (8 atoms, 864 k-points, bands at 187 k-points, spin-polarised): 14 s on 16 vCPUs (AMD EPYC).", "r²SCAN single point with band energies (8 atoms, 864 k-points, bands at 7 k-points, spin-polarised): 24 s on 4 vCPUs (AMD EPYC).", "Together these used 2.2 vCPU-hours."]}}